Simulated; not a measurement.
{"material": "amorphous SiO₂/largely crystalline HfO₂ with an oxide layer of 75% W and 25% Na", "family": "dipole layers between amorphous silica and largely crystalline hafnia", "design": {"dopant": "W", "codopant": "Na", "share": 25}, "added_cations_1e14_per_cm2": {"Na": 1.81, "W": 5.44}, "method": "Learned potentials made this structure. NEP89 quenched the two films, and PET-MAD relaxed them, and then, with every mass set to 25 u, melted the middle of the stack at 5000 K, held it at 3200 K for 4.5 ps, cooled it to 1400 K in 9 ps and then to 100 K, and relaxed it. r²SCAN at 500 eV (PAW, Γ point, dipole correction) then relaxed it for up to 12 steps, towards 0.12 eV/Å. Atoms tagged 0 stayed where the potentials put them, and those tagged 2 moved as one body. The undoped stacks' and crystalline oxides' values were calculated beforehand in the DFT code, with the same PAW files. A threshold shift is the vacuum step of a blank, which is the same stack with a layer of HfO₂, less this stack's.", "check_against_measurements": "This method missed its check: for six elements, differences between mean shifts were 0.32 V off, where 0.25 was allowed and predicting no change gives 0.44. That supports a large change's direction, and not its size. The other quantities are unchecked. No measured shift was compared for Na. No measured shift was compared for W.", "limits": "There is no silicon channel, gate metal or fixed charge, and the layer was put at the interface by hand. The potentials have no explicit long-range electrostatics. PET-MAD's energies favour large dipoles more than r²SCAN's do, so it probably exaggerates differences between layers. The slab's free faces can set its gap. The melt's height is fixed by an assumed volume for each oxide, which the added thickness mostly repeats.", "note": "This is one small glass. Its step scatters from glass to glass by 0.6 to 1.2 V, depending on the layer, so only the mean of many is a prediction. A state's shares are as the DFT code divides it among the atoms, and another division would give other shares.", "zero_of_the_shifts": "The blank only adds HfO₂ to HfO₂, which should shift nothing, yet its vacuum step lies 0.26 ± 0.05 V from that of the stack with no layer, for an unknown cause. So the zero of these shifts is unsure by about that much, and those from the blank were mostly more negative than the measured ones.", "threshold_shift_of_all_cells_V": {"mean": -0.614, "standard_error": 0.08, "cells": 126, "mean_from_the_stack_with_no_layer": -0.355}, "r2SCAN": {"vacuum_step_hafnia_less_silica_eV": 0.293, "slab_gap_eV": 3.205, "highest_filled_state_shares": {"O": 0.96, "Si": 0.0, "Hf": 0.02, "W": 0.02, "Na": 0.0}, "lowest_empty_state_shares": {"O": 0.41, "Si": 0.0, "Hf": 0.04, "W": 0.54, "Na": 0.0}, "threshold_shift_V": -1.582, "largest_force_left_eV_per_angstrom": 1.368, "dopants": {"Na": {"effective_coordination_number": 3.95, "oxygen_bond_angstrom": 2.35, "share_of_its_oxygens_on_Si": 0.43, "share_of_its_oxygens_on_Hf": 0.0}, "W": {"effective_coordination_number": 4.17, "oxygen_bond_angstrom": 1.805, "share_of_its_oxygens_on_Si": 0.0, "share_of_its_oxygens_on_Hf": 0.58}}, "Si_O_Si_bridges": 48, "oxygens_on_one_Si": 0, "O_O_bonds": 0}, "structure_from_the_learned_potentials": {"cell_angstrom": [10.5, 10.5, 30.0], "elements": "O O O Si O Si Si Si Si O O O Si O O Si O O Si O Si O O Si O Si O Si O Si O O O O O Si O O Si O Si O O O O O O Si O O O O O O O Si O Si Si Si Si O Si O O O O O Si O O O O Hf O Hf Hf O O O O O O O O O Hf Hf O O O Hf O Hf O O O O Hf O Hf O O O Hf O Hf Hf O O O O Hf Hf Hf O Hf Hf O Hf O O O Hf Hf Hf O O O Hf O Hf O O O O O O O O Hf O O O O W O W W O O Na O Na O O O O O W O O O O O W W O O O O", "tags": "101001111001011111000011000010001111110101010010000100011110101101010100221221221222211121211122222122112111212212211112111122121221112121111222111111111111111111111111111", "positions_angstrom": [[2.91, 5.326, 10.075], [8.64, 5.703, 7.502], [2.2, 9.794, 9.126], [5.654, 4.928, 6.692], [6.681, 10.021, 8.802], [5.959, 0.94, 9.061], [0.677, 4.161, 11.782], [2.536, 6.341, 11.304], [1.634, 4.819, 9.171], [6.353, 4.644, 8.139], [8.553, 8.902, 7.384], [1.192, 2.723, 12.235], [1.719, 0.686, 8.483], [8.197, 1.0, 11.962], [8.055, 6.174, 11.826], [9.201, 10.332, 11.408], [4.618, 0.666, 9.945], [0.222, 0.257, 11.76], [2.967, 1.622, 5.914], [2.766, 3.223, 5.603], [8.082, 9.222, 8.881], [2.188, 3.916, 7.972], [7.894, 7.828, 9.714], [1.387, 1.339, 11.411], [8.873, 7.211, 5.355], [7.969, 4.474, 8.349], [9.904, 9.843, 5.343], [2.728, 4.519, 6.557], [9.665, 4.294, 12.33], [0.227, 0.651, 5.884], [0.451, 7.987, 6.725], [4.494, 1.259, 5.421], [7.207, 3.569, 11.993], [9.087, 10.149, 9.78], [8.414, 4.488, 9.878], [2.792, 8.335, 9.325], [1.393, 1.582, 9.794], [6.241, 7.788, 11.757], [8.563, 2.838, 5.961], [2.863, 0.933, 11.898], [8.208, 5.837, 5.932], [6.861, 1.944, 9.963], [2.876, 1.287, 7.508], [5.552, 1.504, 12.222], [8.455, 3.114, 7.575], [5.592, 3.574, 5.827], [1.512, 5.492, 12.227], [9.53, 8.482, 6.171], [0.432, 0.506, 7.5], [6.58, 5.996, 5.884], [1.726, 0.815, 5.222], [1.923, 7.658, 10.556], [4.114, 5.325, 6.818], [0.811, 6.047, 8.511], [7.326, 1.817, 5.546], [7.799, 7.696, 11.326], [4.5, 9.578, 12.152], [4.379, 0.581, 11.562], [4.72, 8.168, 11.443], [1.43, 6.865, 7.259], [6.969, 1.991, 11.585], [1.761, 5.754, 6.108], [8.341, 4.624, 11.472], [0.596, 4.125, 10.167], [8.563, 4.352, 5.276], [3.877, 6.887, 12.066], [5.712, 1.647, 7.66], [4.331, 8.269, 9.869], [5.797, 2.002, 6.089], [8.707, 8.866, 11.994], [2.737, 7.598, 7.889], [9.898, 2.016, 5.58], [8.093, 3.05, 22.965], [9.567, 10.049, 24.349], [9.445, 8.221, 20.76], [9.569, 3.049, 24.349], [1.73, 8.299, 23.246], [6.62, 1.244, 21.154], [0.363, 4.797, 24.717], [2.843, 6.549, 22.962], [1.289, 6.577, 19.227], [5.564, 6.551, 22.768], [8.422, 1.3, 24.778], [3.171, 4.799, 24.776], [8.091, 6.552, 22.965], [7.219, 4.626, 17.809], [5.086, 2.91, 20.586], [2.535, 8.177, 19.378], [0.362, 8.3, 24.72], [1.448, 8.298, 21.146], [5.563, 10.049, 22.768], [5.353, 10.037, 20.67], [4.145, 4.821, 20.944], [10.478, 6.509, 20.714], [0.316, 3.048, 22.761], [5.611, 1.299, 24.724], [2.845, 3.049, 22.961], [8.422, 8.301, 24.778], [4.317, 3.048, 24.352], [9.003, 10.086, 19.31], [6.98, 1.3, 23.253], [3.17, 1.3, 24.775], [1.413, 4.828, 21.175], [1.583, 9.972, 19.176], [6.982, 4.8, 23.251], [0.186, 9.403, 15.196], [5.12, 6.573, 20.659], [0.098, 10.085, 20.646], [0.314, 10.048, 22.762], [6.75, 8.507, 21.04], [0.314, 6.55, 22.763], [8.423, 4.802, 24.777], [8.074, 8.24, 19.21], [6.978, 8.301, 23.255], [1.732, 4.798, 23.246], [1.396, 1.329, 21.017], [2.57, 4.816, 19.478], [2.351, 1.505, 18.949], [9.341, 4.854, 21.001], [4.314, 10.049, 24.352], [1.926, 7.657, 16.875], [9.789, 3.729, 16.808], [9.075, 6.318, 19.033], [5.698, 1.28, 17.373], [1.731, 1.3, 23.245], [9.567, 6.55, 24.349], [2.419, 5.75, 14.768], [5.611, 4.798, 24.722], [4.715, 4.092, 13.988], [4.314, 6.548, 24.352], [5.566, 3.048, 22.767], [7.937, 1.278, 19.521], [8.779, 3.161, 19.364], [7.109, 5.096, 14.687], [3.169, 8.299, 24.774], [4.051, 1.056, 20.447], [0.362, 1.3, 24.717], [3.652, 3.17, 19.164], [4.092, 9.025, 18.139], [9.416, 8.366, 17.515], [10.426, 3.088, 20.73], [2.842, 10.05, 22.962], [8.091, 10.05, 22.965], [5.61, 8.299, 24.727], [6.756, 6.535, 19.59], [7.89, 4.896, 19.379], [6.705, 4.428, 20.847], [5.744, 4.232, 15.368], [9.768, 1.999, 16.66], [4.102, 8.382, 20.735], [6.094, 2.532, 15.84], [9.373, 4.662, 14.836], [8.148, 1.354, 17.385], [5.765, 5.599, 12.726], [0.761, 1.347, 17.482], [3.799, 1.183, 17.547], [4.38, 7.598, 15.75], [6.385, 10.258, 18.872], [3.822, 6.487, 19.011], [0.122, 8.045, 16.237], [10.08, 6.718, 15.264], [2.23, 4.928, 17.34], [4.7, 5.228, 16.507], [6.752, 7.865, 17.444], [5.77, 10.138, 16.033], [2.993, 6.133, 16.309], [5.289, 8.653, 16.879], [9.778, 1.775, 14.948], [9.403, 1.321, 20.974], [6.183, 2.43, 18.95], [1.169, 3.229, 19.195]]}, "structure_after_r2SCAN": {"cell_angstrom": [10.5, 10.5, 30.0], "elements": "O O O Si O Si Si Si Si O O O Si O O Si O O Si O Si O O Si O Si O Si O Si O O O O O Si O O Si O Si O O O O O O Si O O O O O O O Si O Si Si Si Si O Si O O O O O Si O O O O Hf O Hf Hf O O O O O O O O O Hf Hf O O O Hf O Hf O O O O Hf O Hf O O O Hf O Hf Hf O O O O Hf Hf Hf O Hf Hf O Hf O O O Hf Hf Hf O O O Hf O Hf O O O O O O O O Hf O O O O W O W W O O Na O Na O O O O O W O O O O O W W O O O O", "tags": "101001111001011111000011000010001111110101010010000100011110101101010100221221221222211121211122222122112111212212211112111122121221112121111222111111111111111111111111111", "positions_angstrom": [[2.92, 5.319, 10.062], [8.64, 5.703, 7.502], [2.209, 9.792, 9.118], [5.654, 4.928, 6.692], [6.681, 10.021, 8.802], [5.952, 0.938, 9.066], [0.643, 4.205, 11.794], [2.577, 6.325, 11.309], [1.636, 4.82, 9.178], [6.353, 4.644, 8.139], [8.553, 8.902, 7.384], [1.096, 2.739, 12.229], [1.719, 0.686, 8.483], [8.214, 0.931, 11.908], [7.897, 6.153, 11.834], [9.242, 10.28, 11.397], [4.609, 0.653, 9.937], [0.257, 0.235, 11.748], [2.967, 1.622, 5.914], [2.766, 3.223, 5.603], [8.082, 9.222, 8.881], [2.188, 3.916, 7.972], [7.856, 7.825, 9.709], [1.373, 1.371, 11.406], [8.873, 7.211, 5.355], [7.969, 4.474, 8.349], [9.904, 9.843, 5.343], [2.728, 4.519, 6.557], [9.634, 4.372, 12.317], [0.227, 0.651, 5.884], [0.451, 7.987, 6.725], [4.494, 1.259, 5.421], [7.241, 3.491, 12.025], [9.123, 10.115, 9.762], [8.381, 4.5, 9.887], [2.817, 8.334, 9.326], [1.377, 1.589, 9.781], [6.256, 7.958, 11.81], [8.563, 2.838, 5.961], [2.871, 1.064, 11.882], [8.208, 5.837, 5.932], [6.852, 1.942, 9.963], [2.876, 1.287, 7.508], [5.581, 1.421, 12.219], [8.455, 3.114, 7.575], [5.592, 3.574, 5.827], [1.531, 5.501, 12.219], [9.53, 8.482, 6.171], [0.432, 0.506, 7.5], [6.58, 5.996, 5.884], [1.726, 0.815, 5.222], [1.967, 7.651, 10.559], [4.114, 5.325, 6.818], [0.811, 6.047, 8.511], [7.326, 1.817, 5.546], [7.775, 7.693, 11.327], [4.327, 9.564, 12.123], [4.354, 0.583, 11.557], [4.717, 8.174, 11.44], [1.43, 6.865, 7.259], [6.987, 1.936, 11.588], [1.761, 5.754, 6.108], [8.279, 4.619, 11.488], [0.588, 4.146, 10.173], [8.563, 4.352, 5.276], [3.926, 6.865, 12.062], [5.712, 1.647, 7.66], [4.363, 8.252, 9.851], [5.797, 2.002, 6.089], [8.789, 8.797, 11.961], [2.737, 7.598, 7.889], [9.898, 2.016, 5.58], [7.118, 2.128, 22.9], [8.592, 9.127, 24.285], [8.506, 7.274, 20.752], [8.593, 2.127, 24.285], [0.754, 7.376, 23.182], [5.654, 0.306, 21.06], [-0.613, 3.875, 24.652], [1.867, 5.626, 22.897], [0.422, 5.653, 19.211], [4.588, 5.628, 22.703], [7.446, 0.378, 24.713], [2.195, 3.877, 24.711], [7.116, 5.63, 22.901], [6.405, 3.758, 17.703], [4.154, 2.009, 20.55], [1.628, 7.317, 19.409], [-0.613, 7.377, 24.655], [0.46, 7.398, 21.09], [4.587, 9.127, 22.704], [4.324, 9.112, 20.54], [3.236, 3.956, 20.851], [9.583, 5.568, 20.669], [-0.659, 2.126, 22.697], [4.635, 0.376, 24.66], [1.869, 2.127, 22.896], [7.447, 7.379, 24.714], [3.341, 2.126, 24.287], [7.997, 9.134, 19.249], [6.004, 0.378, 23.189], [2.194, 0.378, 24.71], [0.473, 3.893, 21.11], [0.632, 9.078, 19.127], [6.006, 3.878, 23.187], [-0.566, 8.853, 15.517], [4.228, 5.717, 20.589], [-0.871, 9.167, 20.584], [-0.662, 9.126, 22.698], [5.751, 7.591, 20.847], [-0.661, 5.627, 22.698], [7.448, 3.88, 24.712], [7.219, 7.224, 19.185], [6.002, 7.378, 23.19], [0.756, 3.875, 23.182], [0.434, 0.422, 20.948], [1.686, 3.922, 19.418], [1.465, 0.606, 18.866], [8.393, 3.916, 20.951], [3.338, 9.126, 24.288], [1.215, 6.954, 17.094], [9.01, 2.902, 16.857], [8.197, 5.336, 19.0], [4.762, 0.775, 17.246], [0.755, 0.377, 23.181], [8.592, 5.627, 24.284], [2.03, 5.259, 14.916], [4.636, 3.876, 24.657], [4.584, 4.036, 14.099], [3.339, 5.626, 24.287], [4.59, 2.126, 22.703], [6.996, 0.374, 19.444], [7.903, 2.244, 19.294], [6.905, 4.67, 15.081], [2.194, 7.377, 24.709], [3.088, 0.182, 20.402], [-0.614, 0.378, 24.652], [2.782, 2.277, 19.08], [3.352, 8.325, 18.622], [8.713, 7.336, 17.593], [9.533, 2.148, 20.663], [1.866, 9.127, 22.898], [7.115, 9.128, 22.901], [4.634, 7.377, 24.662], [5.85, 5.578, 19.452], [6.992, 3.945, 19.356], [5.798, 3.537, 20.818], [5.424, 3.88, 15.583], [8.92, 1.191, 16.604], [3.104, 7.407, 20.908], [5.344, 2.11, 15.832], [9.096, 3.992, 14.956], [7.297, 0.561, 17.309], [5.808, 5.87, 13.389], [-0.12, 0.482, 17.43], [2.907, 0.347, 17.407], [3.565, 7.218, 16.128], [5.364, 9.635, 18.682], [2.951, 5.668, 18.92], [-0.529, 7.348, 16.339], [9.611, 6.138, 15.147], [1.591, 4.115, 17.272], [4.208, 4.804, 16.638], [5.981, 7.303, 17.432], [4.991, 9.592, 16.042], [2.429, 5.492, 16.542], [4.532, 8.281, 17.178], [8.983, 1.078, 14.874], [8.454, 0.396, 20.889], [5.334, 1.704, 18.935], [0.31, 2.335, 19.137]]}, "run_times": ["melt and quench of 2 cells with the learned potential PET-MAD, 64 runs (171 atoms): 2,325 to 6,696 s each on 4 vCPUs (AMD EPYC, Intel Xeon).", "r²SCAN relaxation, 127 runs (171 atoms): 141 to 1,203 s each on 16 vCPUs (AMD EPYC, Intel Xeon).", "HSE06 single point, 4 runs (171 atoms): 728 to 1,085 s each on 16 vCPUs (AMD EPYC, Intel Xeon)."]}